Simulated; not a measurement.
{"formula": "Ag3Au6Al", "space_group": "P2_1/m", "property": "relaxed structure and formation energy", "method": {"name": "r²SCAN", "program": "dft", "known_error": "On alloys and other crystals with few anions or none in our tests, it missed measured formation enthalpies by 0.05 eV per atom and volumes by 1.5% on average. Its competing phases and elements may have used any of our builds. Put on one zero, their energies agreed within 0.13 meV per atom in nine of ten, but about one magnetic run in fifty ended in another state."}, "notes": ["A learned potential took the relaxation's first steps, and DFT finished it. No distortion of lower symmetry was looked for, except any that an order of spins or orbitals brings, so the crystal may be unstable against one.", "The values with spin–orbit coupling rest on a further run, with no atom moved. All the others leave it out.", "The hull is built from a list of measured and predicted phases of these elements, in the same method. Most of those were relaxed by a learned potential and then loosely by DFT, which in a few left the potential's cell as it was.", "In our tests the cohesive energies of 22 transition metals missed by 0.4 eV per atom on average, and a compound carries its elements' errors in proportion.", "The states at the Fermi level are averaged over about 0.1 eV.", "A label such as Ag1 counts that element's sites, in the structure's order.", "The formation energy is relative to fcc Ag, fcc Au and fcc Al.", "Our list of phases has no other structure of this formula, so none was compared."], "values": {"formation_energy_eV_per_atom": -0.134, "energy_above_hull_meV_per_atom": 14, "cohesive_energy_eV_per_atom": 3.41, "band_gap_eV": 0.0, "states_at_fermi_level_per_eV_per_atom": 0.28, "unenhanced_sommerfeld_coefficient_mJ_per_K2_per_mol_of_atoms": 0.65, "density_g_per_cm3": 14.81, "volume_Å3_per_atom": 17.18, "magnetic_order": "none", "formation_energy_with_spin_orbit_eV_per_atom": -0.139, "band_gap_with_spin_orbit_eV": 0.0, "states_at_fermi_level_with_spin_orbit_per_eV_per_atom": 0.28, "dimensions_of_bonding": 3, "is_polar": false, "nearest_neighbours_Å": {"Au–Al": 2.65, "Au–Au": 2.83, "Ag–Au": 2.84}, "neighbours": {"Ag1 and Ag3": "8 Au at 2.86 to 3.06 Å and 4 Ag at 2.89 to 2.93 Å [cuboctahedron]", "Ag2": "10 Au at 2.84 to 3.05 Å and 2 Ag at 2.90 Å [cuboctahedron]", "Au1": "1 Al at 2.71 Å, 5 Ag (1 at 2.86, 3 at 2.89 and 1 at 3.00 Å) and 6 Au (2 at 2.88, 2 at 2.95 and 2 at 2.96 Å) [cuboctahedron]", "Au2": "3 Al (1 at 2.69 and 2 at 2.71 Å), 5 Au (2 at 2.84, 1 at 2.88 and 2 at 2.98 Å) and 4 Ag (1 at 3.03, 1 at 3.05 and 2 at 3.06 Å)", "Au3": "1 Al at 2.65 Å, 7 Au at 2.84 to 3.06 Å and 4 Ag (2 at 2.86, 1 at 2.87 and 1 at 2.96 Å) [cuboctahedron]", "Au4": "8 Au at 2.83 to 2.88 Å, 2 Al at 2.88 Å and 2 Ag at 2.93 Å [cuboctahedron]", "Au5": "3 Al (2 at 2.73 and 1 at 2.95 Å), 5 Au (2 at 2.84, 1 at 2.86 and 2 at 2.96 Å) and 4 Ag (1 at 2.89, 2 at 2.99 and 1 at 3.04 Å)", "Au6": "5 Au (1 at 2.83, 2 at 2.89 and 2 at 2.95 Å) and 7 Ag at 2.84 to 2.94 Å [cuboctahedron]", "Al": "10 Au at 2.65 to 2.95 Å"}, "shortest_distances_of_other_pairs_Å": {"Al–Al": 3.26, "Ag–Al": 3.93}, "lowest_mixture_of_other_formulas": [{"formula": "AgAu", "space_group": "P4/mmm", "share_of_atoms": 0.6, "formation_energy_eV_per_atom": -0.079, "structure_is_by_analogy": true}, {"formula": "Au8Al3", "space_group": "R-3c", "share_of_atoms": 0.275, "formation_energy_eV_per_atom": -0.274, "structure_is_from": "the Materials Project"}, {"formula": "Au4Al", "space_group": "P2_13", "share_of_atoms": 0.125, "formation_energy_eV_per_atom": -0.212, "structure_is_from": "the Materials Project"}], "energy_above_that_mixture_meV_per_atom": 14}, "structure": {"cell": {"a": 9.018, "b": 4.147, "c": 9.194, "beta": 92.29}, "sites": [["Ag", "2e", 0.0517, 0.25, 0.4014], ["Ag", "2e", 0.252, 0.25, 0.0162], ["Ag", "2e", 0.8464, 0.25, 0.7901], ["Au", "2e", 0.1505, 0.25, 0.7012], ["Au", "2e", 0.3766, 0.25, 0.3294], ["Au", "2e", 0.5486, 0.25, 0.8889], ["Au", "2e", 0.6554, 0.25, 0.1869], ["Au", "2e", 0.7308, 0.25, 0.4921], ["Au", "2e", 0.9516, 0.25, 0.0972], ["Al", "2e", 0.4355, 0.25, 0.619]], "relaxed_in": "r²SCAN", "before_relaxation": {"source": "a calculated one from the Alexandria database", "space_group": "P2_1/m", "cell": {"a": 9.051, "b": 4.23, "c": 9.277, "beta": 93.09}, "sites": [["Ag", "2e", 0.0513, 0.25, 0.4015], ["Ag", "2e", 0.2521, 0.25, 0.015], ["Ag", "2e", 0.8468, 0.25, 0.7904], ["Au", "2e", 0.1531, 0.25, 0.7001], ["Au", "2e", 0.3757, 0.25, 0.3279], ["Au", "2e", 0.5478, 0.25, 0.888], ["Au", "2e", 0.6555, 0.25, 0.1872], ["Au", "2e", 0.727, 0.25, 0.4936], ["Au", "2e", 0.9513, 0.25, 0.0972], ["Al", "2e", 0.4375, 0.25, 0.6168]]}}, "notes_on_the_results": {"notes": ["The relaxed crystal is itself among the listed phases, one from Alexandria.", "No lower state came from starting with parallel spins.", "Its electrons could fill whole bands, but these overlap the next by at least 1.69 eV."]}, "run_times": {"relaxation_and_ground_state": ["The learned potential PET-MAD, first guess at the structure, which DFT may not use (20 atoms): 16 s on 4 vCPUs (AMD EPYC).", "r²SCAN single point (20 atoms, 36 k-points, spin-polarised): 42 s on 4 vCPUs (AMD EPYC).", "r²SCAN single point, 4 runs (20 atoms): from 13 s (108 k-points, spin-polarised, light settings) to 38 s (256 k-points) on 16 vCPUs, summing to 87 s.", "r²SCAN relaxation, 2 runs (20 atoms): 28 s (108 k-points, 5 steps) and 72 s (256 k-points, 6 steps) on 16 vCPUs (Intel Xeon).", "r²SCAN single point with band energies (20 atoms, 140 k-points, bands at 210 k-points): 30 s on 16 vCPUs (AMD EPYC).", "r²SCAN single point with density of states (20 atoms, 72 k-points, 576-point k-mesh for the density of states): 36 s on 16 vCPUs (Intel Xeon).", "r²SCAN+SOC single point with density of states (20 atoms, 72 k-points, 576-point k-mesh for the density of states): 65 s on 16 vCPUs (AMD EPYC).", "Together these used 89 vCPU-minutes."]}}